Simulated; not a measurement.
{"formula": "Cs2TaCl6", "space_group": "Fm-3m", "property": "magnetic ground state among collinear orders", "method": {"name": "r²SCAN+rVV10", "program": "dft", "known_error": "On insulators without a U in our tests, it told rightly whether a magnet has a net moment or is an antiferromagnet in 124 of 135, missed measured ordered moments by 0.4 μB on average, and gave an order to 9 of 22 that really have none."}, "notes": ["The moments are spins alone, and a site's is that within a sphere whose radius is about 0.4 of its atom's shortest bond. That holds only a third to three quarters of a 4d or 5d ion's spin.", "The values with spin–orbit coupling rest on a further run, with no atom moved and the spins started along c. All the others leave it out.", "Without a U, the gap in r²SCAN+rVV10 of a compound with moments on an open d shell can be several times too narrow.", "The magnetic orders were compared without spin–orbit coupling, which is strong on Ta, and can change which is lowest."], "caution": "Some of these results are doubtful; see the notes after them.", "structure": {"cell": {"a": 10.217}, "sites": [["Cs", "8c", 0.25, 0.25, 0.25], ["Ta", "4a", 0, 0, 0], ["Cl", "24e", 0.2365, 0, 0]], "relaxed_in": "r²SCAN+rVV10", "starting_structure": "a measured one from the Crystallography Open Database"}, "values": {"magnetic_order": "ferromagnetic", "kind_of_order_is_decided_in_this_method": true, "net_moment_μB_per_formula_unit": 1.0, "magnetisation_T": 0.044, "site_moments_μB": {"Ta": 0.55}, "with_spin_orbit": {"sizes_of_spin_moments_μB": {"Ta": 0.54}, "net_spin_moment_μB_per_formula_unit": 0.97}, "without_it_on_the_same_k_points": {"sizes_of_spin_moments_μB": {"Ta": 0.55}, "net_spin_moment_μB_per_formula_unit": 1.0}, "list_of_orders_from_another_structure_or_filling": [{"order": "parallel spins", "energy_meV_per_magnetic_atom": 0}, {"order": "spins opposed in 1/3 of the Ta–Ta pairs at 7.19 Å", "energy_meV_per_magnetic_atom": 2.5}, {"order": "spins opposed in 2/3 of the Ta–Ta pairs at 7.19 Å", "energy_meV_per_magnetic_atom": 4.0}, {"order": "spins opposed in all of the Ta–Ta pairs at 7.19 Å", "energy_meV_per_magnetic_atom": 4.3}]}, "ground_state": {"method": "r²SCAN+rVV10", "program": "dft", "energy_above_hull_meV_per_atom": 0}, "notes_on_the_results": {"notes": ["By their coarse meshes of k-points, the list's energies can be several meV off.", "The runs in the list of orders had another structure, spin state or filling of the orbitals than the ground state, so their energies don't measure the coupling of its spins.", "This is the lowest state found from 13 collinear starts. The list's distances and energies, per Ta, are from rougher runs with fewer k-points, on one structure close to the final one. With the two compared states relaxed and with the full k-points, the best other state lies 2.5 meV per Ta higher.", "Parallel spins gain 114 meV per Ta on leaving the crystal's symmetry, under which the electrons share a degenerate level's orbitals equally. That comes from filling some of those orbitals rather than others, together with the distortion, and mostly from the filling if the atoms hardly move.", "A distortion to a lower symmetry strains the crystal by up to 0.8% and shifts atoms by up to 0.03 Å, which is averaged out in the structure that is given."]}}